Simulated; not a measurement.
{"formula": "Sn4Te3Se", "space_group": "Cmmm", "property": "lattice thermal conductivity", "of": {"temperature_K": 300}, "method": {"name": "harmonic phonons by finite displacements in r²SCAN+rVV10", "program": "Our DFT code for the forces and phonopy 4.13 for the interpolation, with our own scripts for the force constants and sums", "known_error": "In our tests of r²SCAN, 11 of 136 crystals with a measured structure had an imaginary mode, and in 7 crystals whose lowest mode was at 20i to 73i cm⁻¹, VASP's lay within 9 cm⁻¹ of it."}, "notes": ["The electrons are smeared by 0.15 eV, which weakens any anomaly that comes from the Fermi surface.", "In a metal an imaginary mode can depend on the functional: in our test on a compound without moments, one of about 70i cm⁻¹ in r²SCAN was a real 75 in PBEsol.", "The k-points can move a metal's low modes far: in our tests a denser mesh raised one by half in one metal, and made a large imaginary one real in another.", "The values leave out spin–orbit coupling."], "caution": "Some of these results are doubtful; see the notes after them.", "values": {"conductivity_W_per_m_K": null}, "structure": {"cell": {"a": 8.828, "b": 12.493, "c": 4.419}, "sites": [["Sn", "4g", 0.239, 0, 0], ["Sn", "4j", 0, 0.2441, 0.5], ["Te", "2c", 0.5, 0, 0.5], ["Te", "4e", 0.25, 0.25, 0], ["Se", "2d", 0, 0, 0.5]], "relaxed_in": "r²SCAN+rVV10", "starting_structure": "a calculated one from the Alexandria database"}, "ground_state": {"method": "r²SCAN+rVV10", "program": "our DFT code", "energy_above_hull_meV_per_atom": 23, "magnetic_order": "none"}, "notes_on_the_results": {"notes": ["No conductivity was calculated, since the Boltzmann equation needs every phonon to be real.", "The imaginary modes weren't calculated again with more k-points, although too few can make one where the bands are steep.", "There are imaginary modes at 3 of the 6 wavevectors that were calculated. The lowest calculated mode is 52i cm⁻¹ at Γ. It has 56% of its kinetic energy on Sn, 22% on Se and 22% on Te, and moves the atoms mostly along c. Se moves furthest. So the crystal, as calculated, would distort at 0 K, unless zero-point motion prevents it. Heat can make such a structure stable, which harmonic phonons can't show.", "The remaining notes are on the crystal's structure and ground state.", "The ground state's bands, in r²SCAN+rVV10, touch or overlap only slightly, and that functional can close a real gap."]}, "run_times": {"this_property": ["Our DFT code, r²SCAN+rVV10 single point, 41 runs: from 10 s (8 atoms, 384 k-points) to 2.1 min (16 atoms, 192 k-points) on 16 vCPUs, summing to 38 min.", "phonopy, phonon spectrum and thermal properties from given force constants (8 atoms): 2 s on 4 vCPUs (Intel Xeon).", "phonopy, phonon density of states from given force constants (8 atoms): 2 s on 4 vCPUs (Intel Xeon).", "Together these used 10 vCPU-hours."]}}